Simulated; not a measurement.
{"formula": "Y2MgAu4Zn3", "space_group": "P-4m2", "property": "orbital make-up of the electronic states", "method": {"name": "r²SCAN, with Löwdin's projections of the states", "program": "our DFT code", "known_error": "In our tests on 61 crystals, our DFT code and VASP agreed within 0.05 eV on a centre and 1 point on a share nine times in ten, but another choice of orbitals often changes a share by 10 to 60% of itself, and typically moves a centre by 0.1 eV, or by 0.3 for an early metal's d and 0.7 for a metal's p."}, "notes": ["Our DFT code projects the states on free atoms' orbitals, made orthogonal by Löwdin's method, and our own script averages over energy, so counts and shares are approximate.", "A shell's centre is the mean energy of the middle 80% of its filled states, over all its element's atoms, and its marks are the means around their 10% and 90% points. Its count includes its share of the bonds, so a formally empty shell has one too.", "In our tests against measurement (in arXiv:1505.05245 and arXiv:2007.11150), r²SCAN put the d states of Zn and Cd 1.6 to 3.2 eV too high.", "Energies are from the Fermi level, and states are counted down to −12 eV, or −17 for Y 4d and Zn 3d. A shell may have gaps between its marks, so its centre is a mean and needn't be a level. Weight in a distant band can pull a mark far out, and the centre too.", "Densities of states are of both spins, and are converged to about 5%, except beside narrow peaks and in dips. Those at the Fermi level are averaged over about 0.1 eV, so beside a steep edge they take in its tail.", "The d shell of Y is wide enough to take in part of the neighbours' states, so its weight in the filled states and at the Fermi level can be too high.", "These states are calculated without spin–orbit coupling, which would split Au 5d."], "caution": "Some of these results are doubtful; see the notes after them.", "values": {"filled_shells": {"Y 4d": {"electrons_per_atom": 2.2, "centre_eV": -2.39, "lower_mark_eV": -6.3, "upper_mark_eV": -0.2}, "Au 5d": {"electrons_per_atom": 9.7, "centre_eV": -5.05, "lower_mark_eV": -6.6, "upper_mark_eV": -3.8}, "Zn 3d": {"electrons_per_atom": 10.0, "centre_eV": -7.58, "lower_mark_eV": -7.8, "upper_mark_eV": -6.6}}, "states_at_the_fermi_level_per_eV_per_atom": 0.45, "mean_states_per_eV_per_atom_in_ranges_from_the_fermi_level": {"−1.5 to 0 eV": 0.43, "−0.3 to 0 eV": 0.44, "0 to 0.3 eV": 0.5, "0 to 1.5 eV": 0.5}, "shares_at_the_fermi_level_percent": {"Y 4d": 45, "Au 5d": 7, "Zn 3d": 1, "the rest": 48}, "states_at_the_fermi_level_per_eV_per_atom_of_its_element": {"Y 4d": 1.01, "Au 5d": 0.075, "Zn 3d": 0.008}}, "structure": {"cell": {"a": 4.127, "c": 11.576}, "sites": [["Y", "2g", 0, 0.5, 0.259], ["Mg", "1a", 0, 0, 0], ["Au", "1c", 0.5, 0.5, 0.5], ["Au", "1d", 0, 0, 0.5], ["Au", "2g", 0, 0.5, 0.8505], ["Zn", "1b", 0.5, 0.5, 0], ["Zn", "2g", 0, 0.5, 0.6344]], "relaxed_in": "r²SCAN", "starting_structure": "a calculated one from the Alexandria database"}, "ground_state": {"method": "r²SCAN", "program": "our DFT code", "energy_above_hull_meV_per_atom": 77, "magnetic_order": "none"}, "notes_on_the_results": {"notes": ["Within 1.5 eV of the Fermi level the density of states, per eV and atom and averaged over about 0.1 eV, is highest (0.66) at +0.70 eV. It stays above half of that from −1.43 to +1.33 eV. Within 1.5 eV of the Fermi level it is lowest (0.24) at the upper end of that range.", "The rest of the states lies in shells that aren't named, such as most elements' outer s, or in no orbital, as between the atoms. At the Fermi level it is so large that the named shells are a poor description. Most metals' empty p shells aren't projected on, so their neighbours' counts and shares take in part of that weight."]}, "run_times": {"this_property": ["Our DFT code, r²SCAN single point with density of states (10 atoms, 243 k-points, 1,536-point k-mesh for the density of states): 21 s on 16 vCPUs (AMD EPYC)."]}}